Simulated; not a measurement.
{"formula": "RbGdMgTe3", "space_group": "Cmcm", "property": "relaxed structure and formation energy", "method": {"name": "r²SCAN+rVV10", "program": "dft"}, "notes": ["A learned potential took the relaxation's first steps, and DFT finished it. No distortion of lower symmetry was looked for, except any that an order of spins or orbitals brings, so the crystal may be unstable against one.", "The values with spin–orbit coupling rest on a further run, with no atom moved and the spins started along c. All the others leave it out.", "The hull is built from a list of measured and predicted phases of these elements, in the same method. Most of those were relaxed by a learned potential and then loosely by DFT, which in a few left the potential's cell as it was.", "A label such as Te1 counts that element's sites, in the structure's order.", "The formation energy is relative to bcc Rb, ferromagnetic hcp Gd, hcp Mg and trigonal Te.", "Our list of phases has no other structure of this formula, so none was compared.", "Its gap is called direct or indirect in the zone of the magnetic cell, which is twice as large as the crystal's primitive cell and folds its bands.", "The gap in r²SCAN+rVV10 is typically 20 to 30% too narrow, by our tests.", "With spin–orbit coupling a gap in r²SCAN+rVV10 is usually too narrow, so it needn't be nearer the real one than the gap without.", "r²SCAN+rVV10 can choose the wrong magnetic order, or give one to a crystal that really has none."], "caution": "Some of these results are doubtful; see the notes after them.", "structure": {"cell": {"a": 4.521, "b": 15.958, "c": 11.864}, "sites": [["Rb", "4c", 0, 0.2528, 0.25], ["Gd", "4a", 0, 0, 0], ["Mg", "4c", 0, 0.5374, 0.25], ["Te", "4c", 0, 0.9329, 0.25], ["Te", "8f", 0, 0.3706, 0.5542]], "relaxed_in": "r²SCAN+rVV10", "before_relaxation": {"source": "a calculated one, made by putting other elements into a structure from the Materials Project or the Crystallography Open Database and relaxing it with the learned potential PET-OMat", "space_group": "Cmcm", "cell": {"a": 4.578, "b": 16.751, "c": 11.97}, "sites": [["Rb", "4c", 0, 0.2483, 0.25], ["Gd", "4a", 0, 0, 0], ["Mg", "4c", 0, 0.5297, 0.25], ["Te", "4c", 0, 0.9303, 0.25], ["Te", "8f", 0, 0.3784, 0.557]]}}, "values": {"formation_energy_eV_per_atom": -1.423, "energy_above_hull_meV_per_atom": 9, "cohesive_energy_eV_per_atom": 3.83, "band_gap_eV": 1.97, "gap_is_direct": false, "least_direct_gap_eV": 2.01, "density_g_per_cm3": 5.04, "volume_Å3_per_atom": 35.67, "magnetic_order": "antiferromagnetic", "kind_of_order_is_decided_in_this_method": true, "net_moment_μB_per_formula_unit": 0.0, "formation_energy_with_spin_orbit_eV_per_atom": -1.416, "band_gap_with_spin_orbit_eV": 1.62, "dimensions_of_bonding": 3, "is_polar": false, "nearest_neighbours_Å": {"Mg–Te": 2.75, "Gd–Te": 3.13, "Rb–Te": 3.66}, "neighbours": {"Rb": "8 Te (2 at 3.66, 4 at 3.79 and 2 at 4.07 Å)", "Gd": "6 Te (4 at 3.13 and 2 at 3.15 Å) [GdTe₆ octahedron]", "Mg": "4 Te (2 at 2.75 and 2 at 2.81 Å) [MgTe₄ tetrahedron, angles 107 to 115°]", "Te1": "2 Mg at 2.81 Å (107° apart), 2 Gd at 3.15 Å and 2 Rb at 3.66 Å", "Te2": "1 Mg at 2.75 Å, 2 Gd at 3.13 Å and 3 Rb (2 at 3.79 and 1 at 4.07 Å)"}, "shortest_distances_of_other_pairs_Å": {"Gd–Mg": 3.78}, "lowest_mixture_of_other_formulas": [{"formula": "RbGdTe2", "space_group": "R-3m", "share_of_atoms": 0.667, "formation_energy_eV_per_atom": -1.633, "structure_is_by_analogy": true}, {"formula": "MgTe", "space_group": "P6_3mc", "share_of_atoms": 0.333, "formation_energy_eV_per_atom": -1.029, "structure_is_from": "the Materials Project"}], "energy_above_that_mixture_meV_per_atom": 9}, "notes_on_the_results": {"notes": ["Through its 6 Te, Gd shares edges with 2 Gd and 4 Mg, and corners with 2 Gd (Gd–Te–Gd 140°). Through its 4 Te, Mg shares edges with 4 Gd, and corners with 2 Mg (Mg–Te–Mg 107°). That count leaves out Rb.", "Its band edges weren't searched for again with spin–orbit coupling, so its gap with that may be too wide."], "on_the_method": {"known_error": "On compounds with a large volume per atom in our tests, it missed measured formation enthalpies by 0.06 eV per atom and volumes by 1.7% on average. Its competing phases and elements may have used any of our builds. Put on one zero, their energies agreed within 0.13 meV per atom in nine of ten, but about one magnetic run in fifty ended in another state."}}, "run_times": {"relaxation_and_ground_state": ["r²SCAN+rVV10 single point, 6 runs (12 atoms, spin-polarised): from 15 s (30 k-points, light settings) to 39 s (48 k-points, light settings) on 4 vCPUs, summing to 2.8 min.", "r²SCAN+rVV10 single point, 7 runs (24 atoms, spin-polarised, light settings): from 8 s (15 k-points) to 17 s (24 k-points) on 16 vCPUs, summing to 77 s.", "r²SCAN+rVV10 relaxation, 3 runs (spin-polarised): from 17 s (12 atoms, 96 k-points, 2 steps) to 36 s (24 atoms, 48 k-points, 2 steps) on 16 vCPUs, summing to 76 s.", "r²SCAN+rVV10 single point with band energies, 3 runs (24 atoms, spin-polarised): from 25 s (8 k-points, bands at 11 k-points) to 80 s (48 k-points, bands at 63 k-points) on 16 vCPUs (AMD EPYC), summing to 2.9 min.", "r²SCAN+rVV10+SOC single point with band energies (24 atoms, 8 k-points, bands at 11 k-points): 60 s on 16 vCPUs (AMD EPYC).", "Together these used 1.9 vCPU-hours."]}}